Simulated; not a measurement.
{"formula": "Tl2Sc2SnS6", "space_group": "C2/m", "property": "electric field gradients and quadrupole couplings", "method": {"name": "r²SCAN+rVV10", "program": "dft", "known_error": "In our tests on 74 crystals, 83 quadrupole couplings of various elements lay typically 10% from the measured ones, and within 25% four times in five, though small ones can be far off."}, "notes": ["The gradients are for atoms at rest. Vzz is the tensor's principal value of largest size. A coupling is the size of eQVzz/h, for the isotope's tabulated quadrupole moment Q (Stone, IAEA, INDC(NDS)-0833, 2021). A site's number counts its element's sites in the structure's order.", "Spin–orbit coupling is left out, which can move the gradients at and beside Tl and Sn. In our tests it moved some heavy elements' by next to nothing, and Bi's in Bi₂Se₃ by over half.", "We haven't compared a gradient at Tl with measurement, so the known error doesn't cover it.", "The remaining notes are on the crystal's structure and ground state.", "Without spin–orbit coupling, a narrow gap in r²SCAN+rVV10 of a compound of Sb, Te, Hg or Tl can be too wide as well as too narrow."], "structure": {"cell": {"a": 6.459, "b": 11.214, "c": 7.849, "beta": 106.27}, "sites": [["Tl", "4g", 0, 0.1685, 0], ["Sc", "4h", 0, 0.3316, 0.5], ["Sn", "2c", 0, 0, 0.5], ["S", "4i", 0.2648, 0, 0.311], ["S", "8j", 0.2314, 0.1644, 0.6902]], "relaxed_in": "r²SCAN+rVV10", "starting_structure": "a calculated one from the Alexandria database"}, "values": {"sites": {"Tl": {"Vzz_1e21_V_per_m2": -10.1, "asymmetry": 0.04}, "Sc": {"Vzz_1e21_V_per_m2": 0.36, "asymmetry": 0.64, "Vzz_axis": "at 67° to its shortest bond (to S)", "isotope": "45Sc", "quadrupole_coupling_size_MHz": 1.93, "highest_NQR_line_MHz": 0.395}, "Sn": {"Vzz_1e21_V_per_m2": -2.24, "asymmetry": 0.34}, "S1": {"Vzz_1e21_V_per_m2": 6.98, "asymmetry": 0.14, "isotope": "33S", "quadrupole_coupling_size_MHz": 11.7, "highest_NQR_line_MHz": 5.88}, "S2": {"Vzz_1e21_V_per_m2": 7.76, "asymmetry": 0.2, "isotope": "33S", "quadrupole_coupling_size_MHz": 13.0, "highest_NQR_line_MHz": 6.56}}}, "ground_state": {"method": "r²SCAN+rVV10", "program": "dft", "energy_above_hull_meV_per_atom": 26, "magnetic_order": "none"}, "run_times": {"this_property": ["r²SCAN+rVV10 single point with electric field gradients (11 atoms, 180 k-points): 7 s on 16 vCPUs (Intel Xeon)."]}}